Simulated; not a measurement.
{"formula": "MnGeOTe", "space_group": "P2_1/m", "property": "magnetic ground state among collinear orders", "method": {"name": "r²SCAN", "program": "dft", "known_error": "On insulators without a U in our tests, it told rightly whether a magnet has a net moment or is an antiferromagnet in 124 of 135, missed measured ordered moments by 0.4 μB on average, and gave an order to 9 of 22 that really have none. Its competing phases and elements may have used one too. Put on one zero, their energies agreed within 0.13 meV per atom in nine of ten, but about one magnetic run in fifty ended in another state."}, "notes": ["The moments are spins alone, and a site's is that within a sphere whose radius is about 0.4 of its atom's shortest bond.", "The values with spin–orbit coupling rest on a further run, with no atom moved and the spins started along c. All the others leave it out."], "caution": "Some of these results are doubtful; see the notes after them.", "structure": {"cell": {"a": 4.084, "b": 3.831, "c": 9.794, "beta": 90.52}, "sites": [["Mn", "2e", 0.2202, 0.25, 0.1213], ["Ge", "2e", 0.1775, 0.25, 0.4048], ["O", "2e", 0.7887, 0.25, 0.5057], ["Te", "2e", 0.2698, 0.25, 0.8368]], "relaxed_in": "r²SCAN", "starting_structure": "a calculated one from the Open Quantum Materials Database"}, "values": {"magnetic_order": "antiferromagnetic", "kind_of_order_is_decided_in_this_method": true, "net_moment_μB_per_formula_unit": 0.0, "site_moments_μB": {"Mn": [4.24, -4.24]}, "with_spin_orbit": {"sizes_of_spin_moments_μB": {"Mn": 4.24}}, "without_it_on_the_same_k_points": {"sizes_of_spin_moments_μB": {"Mn": 4.24}}, "list_of_orders_from_another_structure_or_filling": [{"order": "the ground state's order (spins opposed in half of the Mn–Mn pairs at 3.76 Å, half at 3.88 Å, all at 5.49 Å and half at 7.93 Å)", "energy_meV_per_magnetic_atom": -93}, {"order": "spins opposed in all of the Mn–Mn pairs at 3.76 Å, none at 3.88 Å, none at 5.49 Å and none at 7.93 Å", "energy_meV_per_magnetic_atom": -48}, {"order": "spins opposed in all of the Mn–Mn pairs at 3.76 Å, none at 3.88 Å, none at 5.49 Å and all at 7.93 Å", "energy_meV_per_magnetic_atom": -47}, {"order": "spins opposed in half of the Mn–Mn pairs at 3.76 Å, all at 3.88 Å, none at 5.49 Å and half at 7.93 Å", "energy_meV_per_magnetic_atom": -21}, {"order": "parallel spins", "energy_meV_per_magnetic_atom": 0}]}, "ground_state": {"method": "r²SCAN", "program": "dft", "energy_above_hull_meV_per_atom": 253}, "notes_on_the_results": {"notes": ["By their coarse meshes of k-points, the list's energies can be several meV off.", "The runs in the list of orders had another structure, spin state or filling of the orbitals than the ground state, so their energies don't measure the coupling of its spins.", "The crystal's relaxation began in space group P4/nmm with 8 atoms in the primitive cell, and didn't keep that symmetry.", "Another structure of this formula, one from OQMD in space group Pbca, lies 110 meV per atom below the crystal.", "Spins are opposed in all of the Mn–Mn pairs at 3.53 Å and in none at 3.83 Å. The spins form alternating (102) layers, 3.1 Å apart. The pairs that Te bridges at over 140° are Mn–Te–Mn at 5.60 Å (163°), all opposed.", "This is the lowest state found from six collinear starts. The list's distances and energies, per Mn, are from rougher runs with fewer k-points, on the structure to which parallel spins first relaxed. With the two compared states relaxed and with the full k-points, this state lies 113 meV per Mn below parallel spins. The list leaves out further states, from −1.5 up. In the list, the states at −48, −47, −21 and 0 are metals.", "Parallel spins gain 57 meV per Mn by a distortion that changes the crystal's symmetry, to which an opposed order led, and the comparison allows for that.", "Without a U, the gap in r²SCAN of a compound with moments on an open d shell can be several times too narrow."]}}